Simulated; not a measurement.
{"formula": "NbCoPd", "space_group": "Cmcm", "property": "magnetocrystalline anisotropy and orbital moments", "method": {"name": "r²SCAN with spin–orbit coupling, in the projected form, by second variation, summed by tetrahedra", "program": "dft", "known_error": "On 20 ferromagnetic metals in our tests, given their measured structures and orders, it had the measured easy direction for 16 and the anisotropy constant within a factor of two for 10, but another order can reverse its sign. r²SCAN has no unique form for spins that can tilt. On 60 random magnets with small cells, in the DFT code but with smearing, older PAW data and coarser k-meshes, the spin–orbit part in its multicollinear form, which we trust less, differed from the projected form's by a median of 21%, and had the other sign for 6. In the projected form, second variation came within 10% of self-consistent runs for 56 of the 58 of those that had both."}, "notes": ["In the calculated order, spins are opposed in all of the Co–Co pairs at 2.66 Å and in none at 3.03 Å. The real crystal's pattern can be another.", "The anisotropy is for 0 K, and includes the dipolar energy. We haven't tested the orbital moments against measurements.", "The remaining notes are on the crystal's structure and ground state.", "r²SCAN puts the magnetic metals Cr, Fe and Co too low in energy beside many of their compounds, so one that has been made can seem unstable, most of all where that element is among its competing phases.", "r²SCAN can give a metal moments that are too large, or that the real one lacks, and can choose the wrong order."], "structure": {"cell": {"a": 3.031, "b": 13.263, "c": 4.305}, "sites": [["Nb", "4c", 0, 0.095, 0.25], ["Co", "4c", 0, 0.4408, 0.25], ["Pd", "4c", 0, 0.7743, 0.25]], "relaxed_in": "r²SCAN", "starting_structure": "a calculated one from the Alexandria database"}, "values": {"anisotropy_constant_MJ_per_m3": 0.14, "anisotropy_energy_meV_per_magnetic_atom": 0.037, "easy_axis": "b", "hard_axis": "a", "direction_is_clear_of_the_k_point_error": false, "orbital_moments_μB": {"spins along b": {"Nb": -0.009, "Co": 0.056, "Pd": 0.002}, "spins along c": {"Nb": 0.001, "Co": 0.06, "Pd": 0.003}}}, "ground_state": {"method": "r²SCAN", "program": "dft", "energy_above_hull_meV_per_atom": 26, "magnetic_order": "antiferromagnetic"}, "notes_on_the_results": {"notes": ["Spin–orbit coupling is added to the collinear state by second variation. In r²SCAN the spin moments within atomic spheres are Nb ±0.10, Co ±1.45 μB.", "The easiest direction comes out as b. Spins along c cost 0.0366 meV per magnetic atom more, and along a, the hardest, 0.1198. The barrier between the first two is K = 0.135 MJ/m³, to within about 0.137 from the k-points and how they are summed. K is too near its error, so which direction is easier isn't settled.", "In meV per magnetic atom, the energy along c less that along b is made of +0.0284 from spin–orbit coupling in second variation with smearing, +0.0012 from removing the smearing and +0.0070 from the dipolar fields between the atoms (without a sample's shape). Half the change in each element's spin–orbit energy is Nb −0.0003, Co −0.0458, Pd +0.0728. That splits what two elements cause together equally between them, and would add up to the first part if second order were exact.", "Orbital moments are means over a site's atoms, projected on orthogonalised (Löwdin) atomic orbitals, in second variation, and positive where parallel to the atom's spin.", "The dipolar part is summed over the spin density of the run without spin–orbit coupling. It leaves out each atom's field on itself, taking an atom to be all the points that lie nearest to it. With touching spheres as the atoms, it would be +0.0073 meV per magnetic atom, in place of +0.0070.", "In its projected form, r²SCAN sees the spin density only along the direction that is being tested, so a tilt of the spins away from that direction has no exchange field.", "The finest k-mesh has 18,225 points. The directions' energies are summed on it by tetrahedra, which have no smearing but converge more slowly with the k-mesh. The density, the spin and orbital moments and the elements' shares have a Gaussian smearing of 0.1 eV. The PAW data and the cutoff, of 561 eV, are the defaults of the DFT code."]}, "run_times": {"this_property": ["r²SCAN single point (6 atoms, 675 k-points, spin-polarised): 44 s on 4 vCPUs (Intel Xeon).", "NumPy and SciPy, dipolar sum over the spin density: 3 s on 4 vCPUs (Intel Xeon).", "r²SCAN single point with force-theorem magnetic anisotropy, continued from the converged state, 2 runs (6 atoms, 675 k-points, spin-polarised): 6.4 min (5,400-point k-mesh for the non-self-consistent bands) and 20 min (18,225-point k-mesh for the non-self-consistent bands) on 4 vCPUs (Intel Xeon).", "Together these used 1.8 vCPU-hours."]}}